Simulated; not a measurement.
{"formula": "TiCrGaC", "space_group": "P6_3mc", "property": "plasma frequency and Fermi velocity", "method": {"name": "r²SCAN", "program": "The DFT code and BoltzTraP2 26.3.1", "known_error": "In our tests on 28 metals, its plasma frequencies missed the measured ones by 13% in the median and were mostly too high, most of all in the magnets Fe and FeSn, at 1.7 and 2.6 times the measured."}, "notes": ["BoltzTraP2 interpolated the bands from 1573 irreducible k-points. The sums over the Fermi surface are at 300 K, without spin–orbit coupling. The plasma frequency is Drude's, unscreened. All electrons are taken to have one mean free path λ, which isn't calculated. Correlations that make electrons heavier are left out.", "These are the figures of the magnetic order that is given, and can change much with that order.", "The remaining notes are on the crystal's structure and ground state.", "r²SCAN puts the magnetic metals Cr, Fe and Co too low in energy beside many of their compounds, so one that has been made can seem unstable, most of all where that element is among its competing phases.", "r²SCAN can give a metal moments that are too large, or that the real one lacks, and can choose the wrong order."], "caution": "The crystal's structure or ground state is in some doubt; see the notes after the results.", "values": {"plasma_frequency_eV": 1.68, "rms_fermi_velocity_1e5_m_per_s": 2.01, "resistivity_times_mean_free_path_1e-16_ohm_m2": 38.6, "lowest_plasma_frequency_eV": 1.31, "highest_plasma_frequency_eV": 1.84, "resistivity_times_mean_free_path_along_best_axis_1e-16_ohm_m2": 31.7, "resistivity_times_mean_free_path_along_worst_axis_1e-16_ohm_m2": 68.6}, "structure": {"cell": {"a": 2.987, "c": 12.886}, "sites": [["Ti", "2b", "1/3", "2/3", 0], ["Cr", "2b", "1/3", "2/3", 0.3287], ["Ga", "2b", "1/3", "2/3", 0.6701], ["C", "2a", 0, 0, 0.4081]], "relaxed_in": "r²SCAN", "starting_structure": "a calculated one from the Open Quantum Materials Database"}, "ground_state": {"method": "r²SCAN", "program": "dft", "energy_above_hull_meV_per_atom": 80, "magnetic_order": "antiferromagnetic"}, "notes_on_the_results": {"notes": ["The plasma frequency is 1.84 eV in the ab plane and 1.31 along c, with a root mean square of 1.68. On their own k-mesh, these sums have 0.33 states per eV and atom at the Fermi level.", "The resistivity times λ is 31.7 × 10⁻¹⁶ Ω m² in the ab plane and 68.6 along c, with a harmonic mean of 38.6.", "The remaining notes are on the crystal's structure and ground state.", "A non-collinear magnetic order, of which none was calculated, is likely to be lower.", "In its magnetic order, a distortion strains the crystal by up to 0.2% and shifts atoms by up to 0.01 Å, which is averaged out in the structure that is given."]}, "run_times": {"this_property": ["r²SCAN single point with band energies, 13 runs (32 atoms, 256 k-points, spin-polarised): from 53 s (bands at 46 k-points) to 5.8 min (bands at 393 k-points) on 16 vCPUs (AMD EPYC), summing to 58 min.", "BoltzTraP2, band interpolation and Boltzmann transport, 5 runs (32 atoms, 24 bands): from 5 s (110 irreducible k-points) to 19 s (1,573 irreducible k-points) on 4 vCPUs, summing to 46 s.", "Together these used 16 vCPU-hours."]}}